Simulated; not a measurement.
{"material": "TaPt₃ on Si(111)", "family": "metallic compounds on silicon and germanium", "design": {"semiconductor": "Si", "face": "(111)", "contact": "TaPt3"}, "name": "TaPt₃ on Si(111)", "semiconductor": "Si", "semiconductor_face": "(111)", "contact": "TaPt3", "contact_structure": "relaxed from COD 1523695", "contact_space_group": "P2_1/m", "spin": "none, so any magnetic order is left out", "terminating_element": null, "segregated_element": null, "method": "Periodic cells of alternating semiconductor and contact, each with two interfaces and its own orientation of the contact, which takes the strain. The learned potential PET-MAD chose each cell's endings and arrangement. Our DFT code then relaxed all but the semiconductor's middle in r²SCAN (PAW, 480 eV). A barrier joins r²SCAN's Fermi level to the bulk's HSE06 band edges through the electrostatic potential in that middle, with spin–orbit coupling in the valence edge. It and the interface energy are means of the cell's two interfaces. The interface energy is against the bulk semiconductor and the strained contact, whose strain energy is the learned potential's, at the chemical potentials given, which are in the middle of any range that is left free, and against the pure element for any added atoms. That with no reservoir has each cell at the potentials that favour it least, of those that the two crystals allow. A relaxation has settled once its forces are under 0.12 eV/Å and the next step promises under 0.03 eV, or once they are under 0.35 eV/Å and two steps have gained under 0.03 eV.", "check_against_measurements": {"summary": "This method failed its comparison with measurements on such contacts. Against published barriers of 12 compound contacts on Si and Ge, half of them sputtered nitrides and most with one reading, it was 0.30 eV off (root mean square). The difference between two contacts was 0.36 eV off, which is worse than the 0.26 eV of predicting none, and had the right sign in only 7 of 18 pairs that differ by 0.2 eV or more. Three of the nitrides, including the worst miss, had an amorphous layer at the interface, which the calculation lacks, but it fails without them too. SiGe and interface energies are unchecked. So these values are this method's, and aren't known to be a real contact's.", "properties": {}}, "notes": ["every interface is clean and at 0 K; the search lets the outer 3 to 4 Å of each crystal mix, which for a reactive metal can take up most or all of the contact, as that may be only 11 Å thick", "the search is short and can miss the lowest arrangement, and the barriers have no image lowering or band bending", "the k-mesh is shifted to leave out the zone's centre, so states at a band's very edge aren't sampled; a negative barrier means that the Fermi level lies in the band, and its size is rough", "VASP supplied the band edges' small steps from the k-mesh to the true extrema, and the spin–orbit shift"], "caution": "Some of these results are doubtful; see the notes after them.", "electron_barrier_eV": 0.67, "hole_barrier_eV": 0.45, "hse06_band_gap_eV": 1.12, "interface_energy_J_per_m2": 0.14, "interface_energy_with_no_reservoir_J_per_m2": 0.49, "values_are": "means over the cells", "cells_without_a_result": 0, "barrier_standard_error_eV": 0.07, "barrier_standard_error_is": "from the 0.14 eV by which such a contact's cells usually scatter", "chemical_potentials_against_the_elements_eV": {"Si": 0.0, "Ta": -1.54, "Pt": -0.51}, "cells": [{"contact_face": "(10-1)", "contact_strains_percent": [3.7, 3.0], "area_angstrom2": 115.3, "formula": "Pt89Si163Ta26", "electron_barrier_eV": 0.59, "hole_barrier_eV": 0.53, "interface_energy_J_per_m2": 0.19, "k_mesh": [4, 4, 1], "largest_force_eV_per_angstrom": 0.052, "relaxation_settled": true, "thickest_mixed_layer_angstrom": 1.6, "contact_atoms": 115, "contact_atoms_over_3.6_angstrom_from_the_semiconductors": 72, "structure_from_the_learned_potential": {"lattice_angstrom": [[11.539, 0.0, 0.0], [-5.77, 9.993, 0.0], [0.243, -4.888, 44.561]], "species": ["Ta", "Ta", "Pt", "Pt", "Pt", "Ta", "Pt", "Pt", "Ta", "Pt", "Pt", "Pt", "Pt", "Pt", "Pt", "Pt", "Pt", "Pt", "Pt", "Pt", "Ta", "Ta", "Pt", "Pt", "Pt", "Pt", "Pt", "Si", "Si", "Si", "Si", "Si", "Si", "Pt", "Pt", "Si", "Si", "Si", "Pt", "Si", "Si", "Si", "Si", "Si", "Si", "Si", "Si", "Si", "Si", "Si", "Si", "Si", "Si", "Si", "Si", "Si", "Si", "Si", "Si", "Si", "Si", "Si", "Si", "Si", "Si", "Si", "Si", "Si", "Si", "Si", "Si", "Si", "Si", "Si", "Si", "Si", "Si", "Si", "Si", "Si", "Si", "Si", "Si", "Si", "Si", "Si", "Si", "Si", "Si", "Si", "Si", "Si", "Si", "Si", "Si", "Si", "Si", "Si", "Si", "Si", "Si", "Si", "Si", "Si", "Si", "Si", "Si", "Si", "Si", "Si", "Si", "Si", "Si", "Si", "Si", "Si", "Si", "Si", "Si", "Si", "Si", "Si", "Si", "Si", "Si", "Si", "Si", "Si", "Si", "Si", "Si", "Si", "Si", "Si", "Si", "Si", "Si", "Si", "Si", "Si", "Si", "Si", "Si", "Si", "Si", "Si", "Si", "Si", "Si", "Si", "Si", "Si", "Si", "Si", "Si", "Si", "Si", "Si", "Si", "Si", "Si", "Si", "Si", "Si", "Si", "Si", "Si", "Si", "Si", "Si", "Si", "Si", "Si", "Si", "Si", "Si", "Si", "Si", "Si", "Si", "Si", "Si", "Si", "Si", "Si", "Pt", "Si", "Si", "Si", "Si", "Si", "Si", "Si", "Si", "Pt", "Pt", "Pt", "Pt", "Pt", "Pt", "Pt", "Pt", "Pt", "Pt", "Pt", "Pt", "Pt", "Pt", "Ta", "Ta", "Pt", "Pt", "Ta", "Ta", "Pt", "Pt", "Ta", "Ta", "Pt", "Pt", "Ta", "Ta", "Pt", "Pt", "Pt", "Pt", "Pt", "Pt", "Pt", "Pt", "Pt", "Pt", "Pt", "Pt", "Pt", "Pt", "Pt", "Pt", "Ta", "Ta", "Pt", "Pt", "Ta", "Ta", "Pt", "Pt", "Pt", "Pt", "Ta", "Ta", "Pt", "Pt", "Ta", "Ta", "Pt", "Pt", "Pt", "Pt", "Pt", "Pt", "Pt", "Pt", "Pt", "Pt", "Pt", "Pt", "Pt", "Pt", "Pt", "Pt", "Ta", "Ta", "Pt", "Pt", "Ta", "Ta", "Pt", "Pt"], "cartesian_positions_angstrom": [[7.902, 5.423, -18.048], [4.991, 0.39, -18.04], [-2.246, 7.901, -18.003], [6.506, 2.838, -17.846], [1.608, 4.079, -17.336], [0.212, 6.525, -17.328], [1.556, 9.098, -17.285], [-1.355, 4.027, -17.282], [8.848, 1.541, -17.281], [3.061, 6.537, -17.281], [0.131, 1.535, -17.196], [4.463, 9.036, -17.17], [5.611, 5.173, -16.667], [4.019, 2.45, -16.642], [2.499, 0.143, -16.491], [6.849, 7.681, -16.466], [-0.802, 8.713, -15.771], [-2.217, 6.248, -15.752], [7.775, 3.831, -15.372], [6.218, 1.277, -15.317], [1.626, 2.441, -15.198], [4.511, 7.33, -15.084], [3.349, 4.681, -15.063], [0.221, 4.824, -15.002], [1.672, 7.378, -14.988], [2.871, 9.87, -14.95], [-1.296, 2.49, -14.904], [-2.935, 8.31, -14.89], [5.643, 4.458, -14.344], [4.392, 2.465, -14.224], [0.629, 9.236, -13.95], [-1.903, 4.746, -13.942], [8.078, 1.959, -13.877], [-4.717, 9.116, -13.71], [6.585, 6.401, -13.667], [1.868, 5.582, -13.55], [4.438, 9.295, -13.332], [0.068, 1.358, -13.303], [2.759, 1.149, -13.221], [-1.921, 5.44, -11.588], [0.07, 8.944, -11.589], [5.838, 5.654, -11.562], [7.743, 2.185, -11.517], [-3.925, 8.915, -11.463], [3.808, 2.258, -11.415], [1.936, 5.559, -11.259], [0.004, 2.134, -11.128], [3.888, 8.931, -11.136], [5.807, 3.384, -10.823], [-0.046, 6.694, -10.758], [-1.899, 9.989, -10.744], [-3.773, 6.659, -10.696], [3.911, 6.655, -10.591], [9.597, 3.305, -10.584], [7.674, 0.024, -10.571], [1.928, 3.332, -10.505], [-5.715, 9.945, -10.308], [5.777, 3.344, -8.379], [-0.025, 6.687, -8.342], [-1.916, 9.993, -8.324], [-3.807, 6.656, -8.297], [3.87, 6.65, -8.236], [9.604, 3.335, -8.234], [1.902, 10.003, -8.227], [1.93, 3.349, -8.177], [-5.744, 9.974, -8.04], [5.753, 1.139, -7.49], [1.917, 7.762, -7.486], [7.679, 4.442, -7.481], [-1.916, 7.788, -7.478], [-0.012, 4.473, -7.472], [3.878, 4.435, -7.461], [5.803, 7.726, -7.434], [1.965, 1.119, -7.434], [9.604, 1.113, -7.437], [7.693, 4.442, -5.104], [5.77, 7.773, -5.104], [9.616, 1.11, -5.104], [0.0, 4.442, -5.104], [-1.923, 7.773, -5.104], [1.923, 1.11, -5.104], [3.846, 4.442, -5.104], [1.923, 7.773, -5.104], [5.77, 1.11, -5.104], [-1.923, 5.552, -4.318], [-3.846, 8.883, -4.318], [0.0, 2.221, -4.318], [1.923, 5.552, -4.318], [0.0, 8.883, -4.318], [3.846, 2.221, -4.318], [5.77, 5.552, -4.318], [3.846, 8.883, -4.318], [7.693, 2.221, -4.318], [-1.923, 5.552, -1.963], [-3.846, 8.883, -1.963], [0.0, 2.221, -1.963], [1.923, 5.552, -1.963], [0.0, 8.883, -1.963], [3.846, 2.221, -1.963], [5.77, 5.552, -1.963], [3.846, 8.883, -1.963], [7.693, 2.221, -1.963], [0.0, 6.662, -1.178], [-1.923, 9.993, -1.178], [1.923, 3.331, -1.178], [3.846, 6.662, -1.178], [1.923, 9.993, -1.178], [5.77, 3.331, -1.178], [-3.846, 6.662, -1.178], [0.0, 0.0, -1.178], [-1.923, 3.331, -1.178], [0.0, 6.662, 1.178], [-1.923, 9.993, 1.178], [1.923, 3.331, 1.178], [3.846, 6.662, 1.178], [1.923, 9.993, 1.178], [5.77, 3.331, 1.178], [-3.846, 6.662, 1.178], [5.77, 9.993, 1.178], [-1.923, 3.331, 1.178], [1.923, 7.773, 1.963], [5.77, 1.11, 1.963], [3.846, 4.442, 1.963], [5.77, 7.773, 1.963], [9.616, 1.11, 1.963], [7.693, 4.442, 1.963], [-1.923, 7.773, 1.963], [1.923, 1.11, 1.963], [0.0, 4.442, 1.963], [1.923, 7.773, 4.318], [5.77, 1.11, 4.318], [3.846, 4.442, 4.318], [5.77, 7.773, 4.318], [9.616, 1.11, 4.318], [7.693, 4.442, 4.318], [-1.923, 7.773, 4.318], [1.923, 1.11, 4.318], [0.0, 4.442, 4.318], [3.846, 8.883, 5.104], [7.693, 2.221, 5.104], [5.77, 5.552, 5.104], [-3.846, 8.883, 5.104], [0.0, 2.221, 5.104], [-1.923, 5.552, 5.104], [0.0, 8.883, 5.104], [3.846, 2.221, 5.104], [1.923, 5.552, 5.104], [0.004, 8.898, 7.443], [-1.928, 5.555, 7.444], [5.782, 5.523, 7.457], [1.933, 5.546, 7.46], [-3.855, 8.886, 7.469], [7.699, 2.227, 7.468], [3.838, 8.85, 7.47], [-0.041, 2.233, 7.467], [3.825, 2.241, 7.477], [0.0, 6.67, 8.174], [3.854, 0.011, 8.222], [11.511, 0.004, 8.23], [7.692, 6.648, 8.239], [7.696, 0.004, 8.246], [1.874, 3.336, 8.271], [3.876, 6.615, 8.28], [5.777, 3.312, 8.284], [9.592, 3.367, 8.304], [0.005, 6.692, 10.509], [3.856, 0.022, 10.568], [11.477, 0.007, 10.577], [7.697, 6.624, 10.593], [7.704, -0.0, 10.607], [1.807, 3.34, 10.64], [3.91, 6.547, 10.658], [5.796, 3.284, 10.661], [9.561, 3.418, 10.691], [1.988, 7.729, 11.229], [-1.931, 7.781, 11.289], [1.896, 1.07, 11.295], [5.818, 7.781, 11.353], [9.574, 1.17, 11.39], [3.809, 4.263, 11.419], [5.783, 1.068, 11.468], [-0.064, 4.58, 11.524], [7.622, 4.478, 11.601], [2.037, 7.442, 13.516], [1.95, 0.81, 13.601], [-0.256, 5.825, 13.644], [-1.86, 7.766, 13.619], [6.11, 8.073, 13.654], [3.486, 3.573, 13.672], [9.462, 1.606, 13.714], [5.783, 1.111, 13.857], [-1.069, 3.704, 14.07], [7.321, 4.474, 14.059], [0.204, 8.664, 14.26], [11.271, 0.286, 14.593], [1.223, 2.91, 14.609], [2.543, 5.445, 14.713], [4.019, 7.905, 14.73], [-3.547, 8.818, 14.931], [7.531, 2.261, 14.964], [3.755, 1.579, 15.004], [6.552, 6.382, 15.29], [5.196, 3.967, 15.288], [-2.55, 4.867, 15.876], [-1.162, 7.359, 15.961], [1.647, 7.65, 16.169], [-1.101, 2.475, 16.178], [6.169, 0.163, 16.159], [8.933, 0.052, 16.227], [0.295, 5.033, 16.256], [2.801, 3.629, 16.811], [5.727, 8.598, 16.815], [1.286, 1.139, 16.844], [4.162, 6.149, 16.865], [-2.112, 9.705, 17.32], [6.683, 4.66, 17.507], [-3.487, 7.239, 17.565], [5.203, 2.293, 17.591], [-1.211, 5.867, 18.236], [7.537, 0.967, 18.29], [0.286, 8.362, 18.349], [8.973, 3.349, 18.284], [1.804, 5.834, 18.317], [10.466, 0.773, 18.321], [3.27, 8.342, 18.326], [0.424, 3.334, 18.331], [5.658, 6.936, 19.041], [2.821, 1.917, 18.986], [4.233, 4.476, 19.049], [-4.402, 9.454, 19.02], [5.118, 0.578, 19.781], [8.0, 5.597, 19.812], [-2.085, 8.104, 19.787], [6.562, 3.101, 19.827], [0.323, 6.691, 20.537], [9.002, 1.704, 20.547], [1.755, 9.166, 20.539], [-1.134, 4.165, 20.509], [1.799, 4.186, 20.596], [4.684, 9.172, 20.602], [3.24, 6.674, 20.627], [0.377, 1.669, 20.619], [5.604, 5.322, 21.318], [2.733, 0.323, 21.311], [4.167, 2.803, 21.311], [7.06, 7.803, 21.314], [-0.574, 8.872, 22.046], [8.092, 3.882, 22.052], [-2.012, 6.377, 22.059], [6.646, 1.373, 22.058], [0.341, 5.006, 22.745], [9.005, 0.008, 22.753], [1.802, 7.504, 22.781], [-1.066, 2.506, 22.775], [3.254, 4.983, 22.828], [0.376, -0.033, 22.815], [4.711, 7.504, 22.83], [1.848, 2.523, 22.812], [7.116, 6.087, 23.54], [4.262, 1.095, 23.533], [5.689, 3.606, 23.531], [-2.957, 8.594, 23.53], [0.846, 9.711, 24.351], [-2.041, 4.731, 24.338], [-0.594, 7.229, 24.355], [8.053, 2.218, 24.329], [1.807, 5.863, 25.066], [10.496, 0.849, 25.053], [3.221, 8.316, 25.069], [0.363, 3.307, 25.05], [3.264, 3.346, 25.089], [6.134, 8.326, 25.072], [4.703, 5.814, 25.131], [1.852, 0.844, 25.05], [7.067, 4.464, 25.804], [-1.563, 9.466, 25.778], [5.648, 2.008, 25.798], [-3.066, 6.938, 25.79]]}, "structure_relaxed_in_r2scan": {"lattice_angstrom": [[11.539, 0.0, 0.0], [-5.77, 9.993, 0.0], [0.252, -4.855, 44.45]], "species": ["Ta", "Ta", "Pt", "Pt", "Pt", "Ta", "Pt", "Pt", "Ta", "Pt", "Pt", "Pt", "Pt", "Pt", "Pt", "Pt", "Pt", "Pt", "Pt", "Pt", "Ta", "Ta", "Pt", "Pt", "Pt", "Pt", "Pt", "Si", "Si", "Si", "Si", "Si", "Si", "Pt", "Pt", "Si", "Si", "Si", "Pt", "Si", "Si", "Si", "Si", "Si", "Si", "Si", "Si", "Si", "Si", "Si", "Si", "Si", "Si", "Si", "Si", "Si", "Si", "Si", "Si", "Si", "Si", "Si", "Si", "Si", "Si", "Si", "Si", "Si", "Si", "Si", "Si", "Si", "Si", "Si", "Si", "Si", "Si", "Si", "Si", "Si", "Si", "Si", "Si", "Si", "Si", "Si", "Si", "Si", "Si", "Si", "Si", "Si", "Si", "Si", "Si", "Si", "Si", "Si", "Si", "Si", "Si", "Si", "Si", "Si", "Si", "Si", "Si", "Si", "Si", "Si", "Si", "Si", "Si", "Si", "Si", "Si", "Si", "Si", "Si", "Si", "Si", "Si", "Si", "Si", "Si", "Si", "Si", "Si", "Si", "Si", "Si", "Si", "Si", "Si", "Si", "Si", "Si", "Si", "Si", "Si", "Si", "Si", "Si", "Si", "Si", "Si", "Si", "Si", "Si", "Si", "Si", "Si", "Si", "Si", "Si", "Si", "Si", "Si", "Si", "Si", "Si", "Si", "Si", "Si", "Si", "Si", "Si", "Si", "Si", "Si", "Si", "Si", "Si", "Si", "Si", "Si", "Si", "Si", "Si", "Si", "Si", "Si", "Si", "Si", "Si", "Pt", "Si", "Si", "Si", "Si", "Si", "Si", "Si", "Si", "Pt", "Pt", "Pt", "Pt", "Pt", "Pt", "Pt", "Pt", "Pt", "Pt", "Pt", "Pt", "Pt", "Pt", "Ta", "Ta", "Pt", "Pt", "Ta", "Ta", "Pt", "Pt", "Ta", "Ta", "Pt", "Pt", "Ta", "Ta", "Pt", "Pt", "Pt", "Pt", "Pt", "Pt", "Pt", "Pt", "Pt", "Pt", "Pt", "Pt", "Pt", "Pt", "Pt", "Pt", "Ta", "Ta", "Pt", "Pt", "Ta", "Ta", "Pt", "Pt", "Pt", "Pt", "Ta", "Ta", "Pt", "Pt", "Ta", "Ta", "Pt", "Pt", "Pt", "Pt", "Pt", "Pt", "Pt", "Pt", "Pt", "Pt", "Pt", "Pt", "Pt", "Pt", "Pt", "Pt", "Ta", "Ta", "Pt", "Pt", "Ta", "Ta", "Pt", "Pt"], "cartesian_positions_angstrom": [[7.896, 5.402, -18.009], [5.001, 0.391, -18.015], [-2.246, 7.916, -17.994], [6.531, 2.851, -17.825], [1.643, 4.055, -17.291], [0.225, 6.498, -17.321], [1.571, 9.086, -17.273], [-1.33, 4.03, -17.276], [8.866, 1.506, -17.258], [3.044, 6.494, -17.289], [0.128, 1.519, -17.166], [4.474, 9.047, -17.162], [5.605, 5.166, -16.615], [4.061, 2.487, -16.612], [2.515, 0.155, -16.46], [6.849, 7.66, -16.449], [-0.78, 8.719, -15.787], [-2.184, 6.244, -15.788], [7.765, 3.881, -15.382], [6.256, 1.287, -15.377], [1.644, 2.415, -15.135], [4.427, 7.301, -15.108], [3.332, 4.69, -15.026], [0.212, 4.848, -15.008], [1.629, 7.376, -15.012], [2.86, 9.865, -14.924], [-1.355, 2.546, -14.924], [-2.909, 8.288, -14.92], [5.721, 4.66, -14.234], [4.548, 2.639, -14.223], [0.638, 9.259, -13.94], [-1.926, 4.762, -13.938], [8.068, 1.982, -13.877], [-4.57, 9.3, -13.739], [6.333, 6.695, -13.405], [1.852, 5.602, -13.534], [4.544, 9.277, -13.362], [-0.009, 1.405, -13.348], [3.093, 1.156, -13.3], [-1.943, 5.442, -11.588], [0.075, 8.948, -11.584], [5.754, 5.626, -11.419], [7.743, 2.188, -11.514], [-3.91, 8.92, -11.47], [3.797, 2.229, -11.374], [1.919, 5.558, -11.249], [0.0, 2.14, -11.166], [3.91, 8.926, -11.174], [5.79, 3.342, -10.794], [-0.062, 6.693, -10.764], [-1.9, 9.963, -10.707], [-3.8, 6.663, -10.707], [3.853, 6.677, -10.538], [9.601, 3.306, -10.589], [7.698, 0.022, -10.589], [1.912, 3.329, -10.526], [-5.709, 9.955, -10.332], [5.773, 3.341, -8.357], [-0.034, 6.685, -8.343], [-1.908, 9.978, -8.299], [-3.823, 6.655, -8.3], [3.845, 6.656, -8.201], [9.601, 3.33, -8.237], [1.91, 10.004, -8.238], [1.92, 3.343, -8.191], [-5.739, 9.975, -8.055], [5.761, 1.134, -7.486], [1.899, 7.771, -7.48], [7.678, 4.44, -7.48], [-1.926, 7.773, -7.472], [-0.019, 4.47, -7.477], [3.866, 4.431, -7.461], [5.79, 7.731, -7.437], [1.968, 1.116, -7.436], [9.606, 1.112, -7.443], [7.693, 4.442, -5.104], [5.77, 7.773, -5.104], [9.616, 1.11, -5.104], [0.0, 4.442, -5.104], [-1.923, 7.773, -5.104], [1.923, 1.11, -5.104], [3.846, 4.442, -5.104], [1.923, 7.773, -5.104], [5.77, 1.11, -5.104], [-1.923, 5.552, -4.318], [-3.846, 8.883, -4.318], [0.0, 2.221, -4.318], [1.923, 5.552, -4.318], [0.0, 8.883, -4.318], [3.846, 2.221, -4.318], [5.77, 5.552, -4.318], [3.846, 8.883, -4.318], [7.693, 2.221, -4.318], [-1.923, 5.552, -1.963], [-3.846, 8.883, -1.963], [0.0, 2.221, -1.963], [1.923, 5.552, -1.963], [0.0, 8.883, -1.963], [3.846, 2.221, -1.963], [5.77, 5.552, -1.963], [3.846, 8.883, -1.963], [7.693, 2.221, -1.963], [0.0, 6.662, -1.178], [-1.923, 9.993, -1.178], [1.923, 3.331, -1.178], [3.846, 6.662, -1.178], [1.923, 9.993, -1.178], [5.77, 3.331, -1.178], [-3.846, 6.662, -1.178], [0.0, 0.0, -1.178], [-1.923, 3.331, -1.178], [0.0, 6.662, 1.178], [-1.923, 9.993, 1.178], [1.923, 3.331, 1.178], [3.846, 6.662, 1.178], [1.923, 9.993, 1.178], [5.77, 3.331, 1.178], [-3.846, 6.662, 1.178], [5.77, 9.993, 1.178], [-1.923, 3.331, 1.178], [1.923, 7.773, 1.963], [5.77, 1.11, 1.963], [3.846, 4.442, 1.963], [5.77, 7.773, 1.963], [9.616, 1.11, 1.963], [7.693, 4.442, 1.963], [-1.923, 7.773, 1.963], [1.923, 1.11, 1.963], [0.0, 4.442, 1.963], [1.923, 7.773, 4.318], [5.77, 1.11, 4.318], [3.846, 4.442, 4.318], [5.77, 7.773, 4.318], [9.616, 1.11, 4.318], [7.693, 4.442, 4.318], [-1.923, 7.773, 4.318], [1.923, 1.11, 4.318], [0.0, 4.442, 4.318], [3.846, 8.883, 5.104], [7.693, 2.221, 5.104], [5.77, 5.552, 5.104], [-3.846, 8.883, 5.104], [0.0, 2.221, 5.104], [-1.923, 5.552, 5.104], [0.0, 8.883, 5.104], [3.846, 2.221, 5.104], [1.923, 5.552, 5.104], [0.008, 8.908, 7.445], [-1.919, 5.554, 7.443], [5.788, 5.524, 7.45], [1.935, 5.538, 7.46], [-3.859, 8.879, 7.469], [7.704, 2.226, 7.469], [3.847, 8.85, 7.472], [-0.038, 2.235, 7.468], [3.829, 2.24, 7.481], [0.008, 6.678, 8.169], [3.846, 0.008, 8.217], [11.516, 0.009, 8.23], [7.696, 6.642, 8.237], [7.706, 0.005, 8.249], [1.873, 3.33, 8.277], [3.88, 6.611, 8.264], [5.782, 3.317, 8.278], [9.596, 3.369, 8.306], [0.016, 6.702, 10.503], [3.841, 0.022, 10.563], [11.499, 0.004, 10.578], [7.7, 6.612, 10.594], [7.723, 0.015, 10.613], [1.809, 3.336, 10.653], [3.92, 6.549, 10.637], [5.807, 3.292, 10.657], [9.584, 3.421, 10.701], [2.003, 7.741, 11.206], [-1.931, 7.782, 11.282], [1.894, 1.074, 11.339], [5.816, 7.777, 11.343], [9.609, 1.173, 11.395], [3.813, 4.277, 11.398], [5.776, 1.066, 11.431], [-0.049, 4.592, 11.517], [7.641, 4.472, 11.62], [2.017, 7.418, 13.488], [1.912, 0.838, 13.656], [-0.25, 5.88, 13.603], [-1.877, 7.794, 13.605], [6.064, 8.035, 13.652], [3.53, 3.649, 13.664], [9.494, 1.655, 13.72], [5.71, 1.078, 13.796], [-1.106, 3.781, 14.094], [7.34, 4.422, 14.071], [0.204, 8.641, 14.222], [11.238, 0.232, 14.591], [1.28, 3.02, 14.6], [2.586, 5.492, 14.765], [3.979, 7.918, 14.76], [-3.596, 8.791, 14.938], [7.474, 2.171, 14.852], [3.739, 1.651, 14.999], [6.576, 6.375, 15.308], [5.224, 3.996, 15.31], [-2.544, 4.88, 15.875], [-1.171, 7.407, 15.939], [1.625, 7.669, 16.162], [-1.073, 2.466, 16.118], [6.135, 0.139, 16.124], [8.925, 0.093, 16.206], [0.314, 5.072, 16.239], [2.842, 3.65, 16.818], [5.731, 8.585, 16.817], [1.314, 1.16, 16.806], [4.223, 6.151, 16.877], [-2.146, 9.72, 17.302], [6.712, 4.691, 17.511], [-3.484, 7.255, 17.55], [5.198, 2.289, 17.58], [-1.247, 5.894, 18.19], [7.507, 1.019, 18.239], [0.316, 8.384, 18.348], [9.033, 3.346, 18.254], [1.86, 5.856, 18.278], [10.516, 0.793, 18.268], [3.305, 8.347, 18.278], [0.46, 3.319, 18.274], [5.718, 6.952, 19.036], [2.849, 1.93, 18.962], [4.284, 4.465, 19.024], [-4.386, 9.454, 18.992], [5.133, 0.583, 19.756], [8.023, 5.591, 19.802], [-2.052, 8.127, 19.755], [6.604, 3.131, 19.796], [0.349, 6.685, 20.488], [9.033, 1.695, 20.491], [1.794, 9.191, 20.496], [-1.084, 4.181, 20.46], [1.804, 4.197, 20.557], [4.688, 9.188, 20.567], [3.292, 6.679, 20.586], [0.436, 1.667, 20.576], [5.63, 5.333, 21.294], [2.75, 0.329, 21.275], [4.209, 2.818, 21.27], [7.096, 7.818, 21.278], [-0.55, 8.888, 21.993], [8.118, 3.885, 22.004], [-1.982, 6.384, 22.002], [6.676, 1.392, 22.007], [0.332, 5.036, 22.678], [8.991, 0.044, 22.691], [1.846, 7.506, 22.713], [-1.018, 2.502, 22.7], [3.276, 5.012, 22.765], [0.399, -0.011, 22.755], [4.727, 7.515, 22.771], [1.873, 2.529, 22.752], [7.142, 6.116, 23.493], [4.304, 1.128, 23.466], [5.7, 3.616, 23.49], [-2.934, 8.575, 23.468], [0.854, 9.714, 24.294], [-2.034, 4.742, 24.271], [-0.561, 7.261, 24.292], [8.073, 2.254, 24.269], [1.816, 5.875, 25.0], [10.497, 0.862, 24.984], [3.247, 8.35, 25.006], [0.392, 3.342, 24.983], [3.278, 3.366, 25.015], [6.159, 8.341, 25.013], [4.757, 5.821, 25.066], [1.906, 0.816, 24.976], [7.095, 4.473, 25.744], [-1.543, 9.463, 25.682], [5.679, 2.001, 25.73], [-3.01, 6.943, 25.731]]}}, {"contact_face": "(10-1)", "contact_strains_percent": [3.7, 3.0], "area_angstrom2": 115.3, "formula": "Pt79Si145Ta24", "electron_barrier_eV": 0.64, "hole_barrier_eV": 0.48, "interface_energy_J_per_m2": 0.29, "rough_electron_barriers_at_the_semiconductors_upper_and_lower_faces_from_the_field_in_its_middle_eV": [0.56, 0.72], "depth_of_the_deepest_atom_whose_bonding_differs_from_the_bulks_angstrom": 3.9, "k_mesh": [4, 4, 1], "largest_force_eV_per_angstrom": 0.088, "relaxation_settled": true, "thickest_mixed_layer_angstrom": 1.6, "contact_atoms": 103, "contact_atoms_over_3.6_angstrom_from_the_semiconductors": 57, "structure_from_the_learned_potential": {"lattice_angstrom": [[11.539, 0.0, 0.0], [-5.77, 9.993, 0.0], [-3.054, 4.551, 39.366]], "species": ["Ta", "Ta", "Pt", "Pt", "Pt", "Pt", "Pt", "Pt", "Ta", "Ta", "Pt", "Pt", "Ta", "Ta", "Pt", "Ta", "Pt", "Pt", "Ta", "Pt", "Pt", "Pt", "Pt", "Pt", "Si", "Si", "Si", "Pt", "Si", "Si", "Si", "Pt", "Pt", "Si", "Si", "Si", "Pt", "Pt", "Pt", "Si", "Si", "Si", "Si", "Si", "Si", "Si", "Si", "Si", "Si", "Si", "Si", "Si", "Si", "Si", "Si", "Si", "Si", "Si", "Si", "Si", "Si", "Si", "Si", "Si", "Si", "Si", "Si", "Si", "Si", "Si", "Si", "Si", "Si", "Si", "Si", "Si", "Si", "Si", "Si", "Si", "Si", "Si", "Si", "Si", "Si", "Si", "Si", "Si", "Si", "Si", "Si", "Si", "Si", "Si", "Si", "Si", "Si", "Si", "Si", "Si", "Si", "Si", "Si", "Si", "Si", "Si", "Si", "Si", "Si", "Si", "Si", "Si", "Si", "Si", "Si", "Si", "Si", "Si", "Si", "Si", "Si", "Si", "Si", "Si", "Si", "Si", "Si", "Si", "Si", "Si", "Si", "Si", "Si", "Si", "Si", "Si", "Si", "Si", "Si", "Si", "Si", "Si", "Si", "Si", "Si", "Si", "Si", "Si", "Si", "Si", "Si", "Si", "Si", "Si", "Si", "Si", "Si", "Si", "Si", "Si", "Si", "Si", "Si", "Si", "Si", "Pt", "Si", "Si", "Si", "Si", "Si", "Pt", "Pt", "Si", "Si", "Si", "Si", "Si", "Pt", "Pt", "Pt", "Pt", "Pt", "Pt", "Pt", "Pt", "Pt", "Pt", "Pt", "Pt", "Ta", "Ta", "Pt", "Pt", "Ta", "Ta", "Pt", "Pt", "Ta", "Ta", "Pt", "Pt", "Ta", "Ta", "Pt", "Pt", "Pt", "Pt", "Pt", "Pt", "Pt", "Pt", "Pt", "Pt", "Pt", "Pt", "Pt", "Pt", "Pt", "Pt", "Ta", "Ta", "Pt", "Pt", "Ta", "Ta", "Pt", "Pt", "Pt", "Pt", "Ta", "Ta", "Pt", "Pt", "Ta", "Ta", "Pt", "Pt", "Pt", "Pt", "Pt", "Pt", "Pt", "Pt", "Pt", "Pt", "Pt", "Pt"], "cartesian_positions_angstrom": [[3.149, 9.786, -14.574], [-2.61, 9.788, -14.537], [0.276, 9.618, -14.546], [-5.445, 9.764, -14.553], [4.657, 2.22, -14.463], [1.718, 2.261, -14.46], [7.552, 2.281, -14.47], [-1.17, 2.326, -14.403], [6.108, 7.057, -13.839], [0.269, 6.969, -13.773], [-2.556, 6.975, -13.673], [3.231, 6.76, -13.434], [3.197, 4.048, -13.005], [8.913, 4.211, -13.011], [6.086, 4.237, -12.928], [6.179, 1.255, -12.464], [4.688, 8.99, -12.461], [1.69, 8.892, -12.376], [0.271, 1.348, -12.392], [-4.063, 8.882, -12.318], [-1.197, 9.015, -12.264], [3.075, 1.502, -12.114], [8.911, 1.354, -12.096], [0.041, 4.171, -12.088], [1.839, 5.859, -11.598], [4.92, 5.869, -11.595], [-1.812, 6.42, -11.49], [7.359, 6.43, -10.864], [7.321, 3.999, -10.842], [-1.801, 3.139, -10.736], [1.765, 3.087, -10.724], [0.206, 7.17, -10.671], [5.228, 2.818, -10.601], [4.394, 0.496, -10.411], [2.54, 9.826, -10.392], [5.954, 8.456, -10.416], [3.566, 7.624, -10.42], [1.337, 0.628, -10.063], [3.381, 4.819, -10.049], [7.655, 6.592, -8.461], [-0.028, 6.706, -8.353], [-1.886, 3.324, -8.346], [5.765, 3.243, -8.32], [1.921, 3.429, -8.274], [-5.719, 9.955, -8.184], [3.799, 6.77, -8.215], [-1.881, 9.956, -8.198], [7.723, 0.002, -8.146], [7.691, 4.406, -7.52], [1.988, 1.168, -7.512], [-1.98, 7.706, -7.51], [3.92, 4.478, -7.517], [-0.02, 4.509, -7.49], [9.664, 1.125, -7.464], [5.819, 7.71, -7.435], [1.852, 7.767, -7.415], [5.789, 1.101, -7.408], [7.693, 4.442, -5.104], [5.77, 7.773, -5.104], [9.616, 1.11, -5.104], [0.0, 4.442, -5.104], [-1.923, 7.773, -5.104], [1.923, 1.11, -5.104], [3.846, 4.442, -5.104], [1.923, 7.773, -5.104], [5.77, 1.11, -5.104], [-1.923, 5.552, -4.318], [-3.846, 8.883, -4.318], [0.0, 2.221, -4.318], [1.923, 5.552, -4.318], [0.0, 8.883, -4.318], [3.846, 2.221, -4.318], [5.77, 5.552, -4.318], [3.846, 8.883, -4.318], [7.693, 2.221, -4.318], [-1.923, 5.552, -1.963], [-3.846, 8.883, -1.963], [0.0, 2.221, -1.963], [1.923, 5.552, -1.963], [0.0, 8.883, -1.963], [3.846, 2.221, -1.963], [5.77, 5.552, -1.963], [3.846, 8.883, -1.963], [7.693, 2.221, -1.963], [0.0, 6.662, -1.178], [-1.923, 9.993, -1.178], [1.923, 3.331, -1.178], [3.846, 6.662, -1.178], [1.923, 9.993, -1.178], [5.77, 3.331, -1.178], [-3.846, 6.662, -1.178], [0.0, 0.0, -1.178], [-1.923, 3.331, -1.178], [0.0, 6.662, 1.178], [-1.923, 9.993, 1.178], [1.923, 3.331, 1.178], [3.846, 6.662, 1.178], [1.923, 9.993, 1.178], [5.77, 3.331, 1.178], [-3.846, 6.662, 1.178], [5.77, 9.993, 1.178], [-1.923, 3.331, 1.178], [1.923, 7.773, 1.963], [5.77, 1.11, 1.963], [3.846, 4.442, 1.963], [5.77, 7.773, 1.963], [9.616, 1.11, 1.963], [7.693, 4.442, 1.963], [-1.923, 7.773, 1.963], [1.923, 1.11, 1.963], [0.0, 4.442, 1.963], [1.923, 7.773, 4.318], [5.77, 1.11, 4.318], [3.846, 4.442, 4.318], [5.77, 7.773, 4.318], [9.616, 1.11, 4.318], [7.693, 4.442, 4.318], [-1.923, 7.773, 4.318], [1.923, 1.11, 4.318], [0.0, 4.442, 4.318], [3.846, 8.883, 5.104], [7.693, 2.221, 5.104], [5.77, 5.552, 5.104], [-3.846, 8.883, 5.104], [0.0, 2.221, 5.104], [-1.923, 5.552, 5.104], [0.0, 8.883, 5.104], [3.846, 2.221, 5.104], [1.923, 5.552, 5.104], [1.914, 5.539, 7.448], [3.858, 2.214, 7.454], [5.763, 5.532, 7.456], [7.686, 2.216, 7.456], [-0.011, 2.213, 7.465], [-1.946, 5.55, 7.478], [-0.003, 8.883, 7.479], [3.868, 8.916, 7.481], [-3.872, 8.912, 7.489], [3.839, 6.671, 8.168], [1.928, 3.305, 8.217], [-0.004, 6.648, 8.243], [7.658, 6.681, 8.24], [9.602, 3.309, 8.257], [7.701, 0.011, 8.266], [3.838, 0.012, 8.272], [5.772, 3.311, 8.283], [0.0, 0.041, 8.368], [3.802, 6.652, 10.484], [1.947, 3.274, 10.559], [7.607, 6.663, 10.588], [-0.016, 6.615, 10.594], [9.583, 3.262, 10.615], [-1.916, 9.975, 10.637], [7.713, 0.006, 10.634], [5.771, 3.296, 10.665], [5.755, 9.982, 10.847], [0.004, 4.349, 11.266], [-1.958, 7.727, 11.277], [3.816, 4.453, 11.279], [1.897, 7.771, 11.335], [7.709, 4.451, 11.342], [5.647, 7.723, 11.439], [5.784, 1.053, 11.518], [2.047, 1.166, 11.628], [9.554, 1.124, 11.674], [0.23, 0.825, 13.257], [0.07, 4.097, 13.563], [-1.904, 7.907, 13.587], [3.726, 4.754, 13.583], [2.323, 7.826, 13.631], [7.819, 4.848, 13.638], [0.198, 9.113, 13.639], [4.965, 8.064, 13.714], [5.873, 1.534, 13.912], [-4.233, 8.731, 13.982], [2.74, 1.316, 14.034], [9.029, 1.256, 14.072], [5.72, 5.798, 14.244], [-1.561, 5.667, 14.414], [1.664, 5.66, 14.447], [4.266, 2.943, 15.012], [7.461, 2.95, 15.021], [-1.303, 2.996, 15.18], [1.49, 2.996, 15.196], [4.422, 0.2, 15.731], [10.28, 0.184, 15.833], [7.409, 0.208, 15.74], [-2.84, 7.686, 15.886], [3.087, 7.665, 15.887], [1.569, 0.206, 15.924], [0.138, 7.719, 15.894], [5.906, 7.77, 16.197], [5.863, 4.923, 16.497], [0.077, 5.01, 16.62], [2.996, 4.93, 16.7], [-2.773, 4.939, 16.704], [8.743, 2.082, 17.35], [3.039, 2.104, 17.36], [5.881, 2.053, 17.38], [0.091, 2.104, 17.463], [5.877, 9.472, 18.16], [0.127, 9.395, 17.964], [-2.748, 9.356, 18.138], [3.021, 9.354, 18.118], [-1.317, 6.871, 18.105], [4.452, 6.775, 18.143], [7.339, 6.773, 18.147], [1.566, 6.86, 18.092], [7.294, 4.018, 18.841], [1.579, 4.052, 18.833], [-1.355, 4.049, 18.84], [4.466, 4.02, 18.852], [4.464, 1.294, 19.64], [10.189, 1.342, 19.681], [1.59, 1.336, 19.666], [7.307, 1.3, 19.641], [-4.17, 8.519, 20.358], [1.573, 8.52, 20.342], [-1.323, 8.516, 20.361], [4.416, 8.511, 20.363], [5.892, 6.0, 20.41], [0.132, 6.027, 20.37], [-2.766, 5.999, 20.429], [2.994, 5.991, 20.429], [8.744, 3.274, 21.124], [3.016, 3.257, 21.135], [5.877, 3.239, 21.155], [0.128, 3.272, 21.111], [3.025, 0.383, 21.897], [8.751, 0.399, 21.878], [0.135, 0.378, 21.887], [5.892, 0.372, 21.914], [5.905, 7.692, 22.566], [0.129, 7.658, 22.575], [-2.752, 7.662, 22.621], [3.001, 7.653, 22.608], [-1.303, 5.145, 22.592], [4.456, 5.158, 22.621], [7.314, 5.17, 22.629], [1.546, 5.131, 22.623], [7.304, 2.33, 23.409], [1.549, 2.298, 23.335], [-1.3, 2.341, 23.328], [4.496, 2.277, 23.428], [-1.338, 9.55, 24.247], [4.46, 9.628, 24.146], [-4.158, 9.576, 24.234], [1.563, 9.576, 24.17]]}, "structure_relaxed_in_r2scan": {"lattice_angstrom": [[11.539, 0.0, 0.0], [-5.77, 9.993, 0.0], [-2.905, 4.544, 39.278]], "species": ["Ta", "Ta", "Pt", "Pt", "Pt", "Pt", "Pt", "Pt", "Ta", "Ta", "Pt", "Pt", "Ta", "Ta", "Pt", "Ta", "Pt", "Pt", "Ta", "Pt", "Pt", "Pt", "Pt", "Pt", "Si", "Si", "Si", "Pt", "Si", "Si", "Si", "Pt", "Pt", "Si", "Si", "Si", "Pt", "Pt", "Pt", "Si", "Si", "Si", "Si", "Si", "Si", "Si", "Si", "Si", "Si", "Si", "Si", "Si", "Si", "Si", "Si", "Si", "Si", "Si", "Si", "Si", "Si", "Si", "Si", "Si", "Si", "Si", "Si", "Si", "Si", "Si", "Si", "Si", "Si", "Si", "Si", "Si", "Si", "Si", "Si", "Si", "Si", "Si", "Si", "Si", "Si", "Si", "Si", "Si", "Si", "Si", "Si", "Si", "Si", "Si", "Si", "Si", "Si", "Si", "Si", "Si", "Si", "Si", "Si", "Si", "Si", "Si", "Si", "Si", "Si", "Si", "Si", "Si", "Si", "Si", "Si", "Si", "Si", "Si", "Si", "Si", "Si", "Si", "Si", "Si", "Si", "Si", "Si", "Si", "Si", "Si", "Si", "Si", "Si", "Si", "Si", "Si", "Si", "Si", "Si", "Si", "Si", "Si", "Si", "Si", "Si", "Si", "Si", "Si", "Si", "Si", "Si", "Si", "Si", "Si", "Si", "Si", "Si", "Si", "Si", "Si", "Si", "Si", "Si", "Si", "Si", "Pt", "Si", "Si", "Si", "Si", "Si", "Pt", "Pt", "Si", "Si", "Si", "Si", "Si", "Pt", "Pt", "Pt", "Pt", "Pt", "Pt", "Pt", "Pt", "Pt", "Pt", "Pt", "Pt", "Ta", "Ta", "Pt", "Pt", "Ta", "Ta", "Pt", "Pt", "Ta", "Ta", "Pt", "Pt", "Ta", "Ta", "Pt", "Pt", "Pt", "Pt", "Pt", "Pt", "Pt", "Pt", "Pt", "Pt", "Pt", "Pt", "Pt", "Pt", "Pt", "Pt", "Ta", "Ta", "Pt", "Pt", "Ta", "Ta", "Pt", "Pt", "Pt", "Pt", "Ta", "Ta", "Pt", "Pt", "Ta", "Ta", "Pt", "Pt", "Pt", "Pt", "Pt", "Pt", "Pt", "Pt", "Pt", "Pt", "Pt", "Pt"], "cartesian_positions_angstrom": [[3.049, 9.745, -14.584], [-2.695, 9.741, -14.539], [0.189, 9.553, -14.557], [-5.52, 9.719, -14.563], [4.536, 2.165, -14.469], [1.588, 2.228, -14.481], [7.467, 2.229, -14.501], [-1.28, 2.257, -14.443], [6.033, 7.007, -13.894], [0.2, 6.91, -13.805], [-2.607, 6.901, -13.67], [3.118, 6.665, -13.467], [3.085, 3.978, -13.024], [8.824, 4.12, -13.04], [6.043, 4.154, -12.953], [6.091, 1.232, -12.503], [4.597, 8.901, -12.502], [1.612, 8.876, -12.385], [0.146, 1.359, -12.405], [-4.152, 8.813, -12.365], [-1.305, 9.0, -12.279], [2.973, 1.445, -12.146], [8.894, 1.316, -12.119], [-0.083, 4.295, -11.852], [1.774, 6.026, -11.577], [4.877, 5.861, -11.69], [-1.841, 6.365, -11.498], [7.356, 6.459, -10.805], [7.192, 4.083, -10.832], [-1.906, 3.111, -10.716], [1.68, 3.064, -10.717], [0.092, 7.207, -10.603], [5.169, 2.81, -10.635], [4.305, 0.5, -10.427], [2.526, 9.785, -10.428], [5.893, 8.454, -10.431], [3.615, 7.643, -10.344], [1.225, 0.58, -10.11], [3.306, 4.843, -10.154], [7.639, 6.583, -8.429], [-0.046, 6.692, -8.327], [-1.941, 3.303, -8.323], [5.732, 3.239, -8.338], [1.882, 3.372, -8.29], [-5.75, 9.975, -8.165], [3.802, 6.72, -8.181], [-1.909, 9.955, -8.196], [7.698, -0.027, -8.177], [7.645, 4.401, -7.509], [1.953, 1.148, -7.464], [-1.992, 7.707, -7.501], [3.852, 4.443, -7.508], [-0.044, 4.478, -7.507], [9.622, 1.109, -7.46], [5.795, 7.716, -7.438], [1.851, 7.741, -7.415], [5.774, 1.096, -7.426], [7.693, 4.442, -5.104], [5.77, 7.773, -5.104], [9.616, 1.11, -5.104], [0.0, 4.442, -5.104], [-1.923, 7.773, -5.104], [1.923, 1.11, -5.104], [3.846, 4.442, -5.104], [1.923, 7.773, -5.104], [5.77, 1.11, -5.104], [-1.923, 5.552, -4.318], [-3.846, 8.883, -4.318], [0.0, 2.221, -4.318], [1.923, 5.552, -4.318], [0.0, 8.883, -4.318], [3.846, 2.221, -4.318], [5.77, 5.552, -4.318], [3.846, 8.883, -4.318], [7.693, 2.221, -4.318], [-1.923, 5.552, -1.963], [-3.846, 8.883, -1.963], [0.0, 2.221, -1.963], [1.923, 5.552, -1.963], [0.0, 8.883, -1.963], [3.846, 2.221, -1.963], [5.77, 5.552, -1.963], [3.846, 8.883, -1.963], [7.693, 2.221, -1.963], [0.0, 6.662, -1.178], [-1.923, 9.993, -1.178], [1.923, 3.331, -1.178], [3.846, 6.662, -1.178], [1.923, 9.993, -1.178], [5.77, 3.331, -1.178], [-3.846, 6.662, -1.178], [0.0, 0.0, -1.178], [-1.923, 3.331, -1.178], [0.0, 6.662, 1.178], [-1.923, 9.993, 1.178], [1.923, 3.331, 1.178], [3.846, 6.662, 1.178], [1.923, 9.993, 1.178], [5.77, 3.331, 1.178], [-3.846, 6.662, 1.178], [5.77, 9.993, 1.178], [-1.923, 3.331, 1.178], [1.923, 7.773, 1.963], [5.77, 1.11, 1.963], [3.846, 4.442, 1.963], [5.77, 7.773, 1.963], [9.616, 1.11, 1.963], [7.693, 4.442, 1.963], [-1.923, 7.773, 1.963], [1.923, 1.11, 1.963], [0.0, 4.442, 1.963], [1.923, 7.773, 4.318], [5.77, 1.11, 4.318], [3.846, 4.442, 4.318], [5.77, 7.773, 4.318], [9.616, 1.11, 4.318], [7.693, 4.442, 4.318], [-1.923, 7.773, 4.318], [1.923, 1.11, 4.318], [0.0, 4.442, 4.318], [3.846, 8.883, 5.104], [7.693, 2.221, 5.104], [5.77, 5.552, 5.104], [-3.846, 8.883, 5.104], [0.0, 2.221, 5.104], [-1.923, 5.552, 5.104], [0.0, 8.883, 5.104], [3.846, 2.221, 5.104], [1.923, 5.552, 5.104], [1.892, 5.552, 7.435], [3.863, 2.228, 7.45], [5.737, 5.575, 7.466], [7.676, 2.237, 7.448], [-0.013, 2.238, 7.454], [-1.972, 5.562, 7.471], [-0.008, 8.89, 7.467], [3.86, 8.925, 7.479], [-3.873, 8.927, 7.489], [3.786, 6.692, 8.198], [1.927, 3.323, 8.194], [-0.031, 6.654, 8.217], [7.644, 6.706, 8.258], [9.599, 3.325, 8.241], [7.688, 0.027, 8.236], [3.843, 0.02, 8.258], [5.768, 3.354, 8.259], [-0.005, 0.071, 8.355], [3.677, 6.725, 10.529], [1.955, 3.301, 10.532], [7.563, 6.714, 10.618], [-0.097, 6.602, 10.558], [9.58, 3.261, 10.598], [-1.872, 9.988, 10.621], [7.661, 0.055, 10.593], [5.769, 3.37, 10.623], [5.748, 10.002, 10.811], [0.0, 4.35, 11.263], [-1.988, 7.753, 11.332], [3.802, 4.505, 11.261], [1.695, 7.854, 11.379], [7.727, 4.483, 11.328], [5.569, 7.756, 11.42], [5.781, 1.152, 11.486], [2.1, 1.178, 11.533], [9.531, 1.101, 11.607], [0.493, 0.644, 13.222], [0.136, 4.113, 13.567], [-1.772, 7.972, 13.666], [3.855, 4.657, 13.568], [2.661, 7.729, 13.621], [7.873, 4.81, 13.625], [0.569, 8.917, 13.442], [5.031, 8.028, 13.72], [5.979, 1.398, 13.88], [-4.14, 8.587, 14.008], [2.783, 1.293, 13.942], [9.107, 1.234, 13.995], [5.802, 5.768, 14.247], [-1.485, 5.669, 14.37], [1.794, 5.63, 14.385], [4.312, 2.811, 14.955], [7.573, 2.869, 14.958], [-1.22, 2.973, 15.159], [1.555, 2.972, 15.217], [4.472, -0.01, 15.293], [10.383, 0.148, 15.759], [7.556, 0.119, 15.655], [-2.792, 7.589, 15.894], [3.197, 7.571, 15.921], [1.648, 0.161, 15.895], [0.29, 7.637, 15.876], [6.021, 7.692, 16.211], [5.904, 4.772, 16.451], [0.158, 4.962, 16.556], [3.08, 4.868, 16.667], [-2.706, 4.876, 16.667], [8.836, 1.989, 17.302], [3.144, 1.986, 17.304], [5.957, 2.017, 17.296], [0.158, 2.067, 17.411], [5.915, 9.473, 18.105], [0.132, 9.406, 17.806], [-2.689, 9.274, 18.088], [3.086, 9.276, 18.047], [-1.219, 6.817, 18.046], [4.531, 6.692, 18.124], [7.427, 6.673, 18.129], [1.635, 6.795, 18.039], [7.348, 3.914, 18.763], [1.639, 3.981, 18.754], [-1.273, 3.974, 18.752], [4.544, 3.925, 18.781], [4.537, 1.229, 19.573], [10.222, 1.284, 19.635], [1.686, 1.279, 19.587], [7.381, 1.221, 19.568], [-4.114, 8.46, 20.279], [1.636, 8.456, 20.273], [-1.241, 8.467, 20.292], [4.477, 8.46, 20.307], [5.962, 5.967, 20.376], [0.188, 5.978, 20.326], [-2.676, 5.883, 20.357], [3.06, 5.882, 20.359], [8.804, 3.2, 21.052], [3.082, 3.192, 21.064], [5.952, 3.171, 21.092], [0.201, 3.193, 21.016], [3.089, 0.341, 21.812], [8.801, 0.363, 21.824], [0.21, 0.326, 21.789], [5.97, 0.313, 21.832], [5.965, 7.678, 22.477], [0.194, 7.632, 22.49], [-2.686, 7.588, 22.511], [3.056, 7.566, 22.504], [-1.231, 5.073, 22.501], [4.506, 5.092, 22.528], [7.404, 5.099, 22.53], [1.609, 5.069, 22.524], [7.338, 2.279, 23.348], [1.605, 2.239, 23.237], [-1.197, 2.29, 23.247], [4.571, 2.209, 23.323], [-1.292, 9.47, 24.14], [4.52, 9.587, 24.065], [-4.091, 9.504, 24.117], [1.651, 9.493, 24.091]]}}, {"contact_face": "(011)", "contact_strains_percent": [4.2, -6.3], "area_angstrom2": 102.5, "formula": "Pt60Si129Ta17", "electron_barrier_eV": 0.77, "hole_barrier_eV": 0.35, "interface_energy_J_per_m2": 0.04, "rough_electron_barriers_at_the_semiconductors_upper_and_lower_faces_from_the_field_in_its_middle_eV": [0.71, 0.84], "depth_of_the_deepest_atom_whose_bonding_differs_from_the_bulks_angstrom": 3.9, "k_mesh": [4, 4, 1], "largest_force_eV_per_angstrom": 0.064, "relaxation_settled": true, "thickest_mixed_layer_angstrom": 4.2, "contact_atoms": 77, "contact_atoms_over_3.6_angstrom_from_the_semiconductors": 25, "structure_from_the_learned_potential": {"lattice_angstrom": [[-1.923, 9.993, 0.0], [-9.616, -3.331, 0.0], [-0.417, -1.446, 36.466]], "species": ["Ta", "Ta", "Pt", "Pt", "Pt", "Pt", "Pt", "Ta", "Pt", "Pt", "Si", "Pt", "Ta", "Pt", "Si", "Pt", "Si", "Si", "Si", "Pt", "Si", "Pt", "Pt", "Si", "Si", "Si", "Pt", "Pt", "Pt", "Si", "Si", "Pt", "Si", "Si", "Si", "Si", "Si", "Si", "Si", "Si", "Si", "Si", "Si", "Si", "Si", "Si", "Si", "Si", "Si", "Si", "Si", "Si", "Si", "Si", "Si", "Si", "Si", "Si", "Si", "Si", "Si", "Si", "Si", "Si", "Si", "Si", "Si", "Si", "Si", "Si", "Si", "Si", "Si", "Si", "Si", "Si", "Si", "Si", "Si", "Si", "Si", "Si", "Si", "Si", "Si", "Si", "Si", "Si", "Si", "Si", "Si", "Si", "Si", "Si", "Si", "Si", "Si", "Si", "Si", "Si", "Si", "Si", "Si", "Si", "Si", "Si", "Si", "Si", "Si", "Si", "Si", "Si", "Si", "Si", "Si", "Si", "Si", "Si", "Si", "Si", "Si", "Si", "Si", "Si", "Si", "Si", "Si", "Si", "Si", "Si", "Si", "Si", "Si", "Si", "Pt", "Si", "Si", "Si", "Pt", "Si", "Pt", "Si", "Pt", "Si", "Pt", "Si", "Si", "Si", "Si", "Si", "Pt", "Pt", "Pt", "Si", "Ta", "Pt", "Si", "Si", "Si", "Pt", "Pt", "Ta", "Pt", "Ta", "Pt", "Si", "Pt", "Pt", "Pt", "Pt", "Ta", "Pt", "Pt", "Ta", "Pt", "Pt", "Pt", "Pt", "Pt", "Pt", "Ta", "Ta", "Ta", "Ta", "Pt", "Pt", "Pt", "Pt", "Pt", "Pt", "Pt", "Pt", "Ta", "Ta", "Pt", "Pt", "Pt", "Pt", "Pt", "Pt", "Pt", "Pt", "Ta", "Ta", "Pt", "Pt"], "cartesian_positions_angstrom": [[-9.38, 0.451, -15.045], [-4.423, 2.29, -15.317], [-4.377, 5.013, -15.385], [-2.602, 0.215, -15.368], [-7.328, -1.216, -15.366], [-9.333, 6.081, -15.074], [-9.252, 3.235, -15.004], [-9.625, -2.695, -14.123], [-6.327, 6.704, -14.197], [-1.891, 5.122, -13.928], [-4.478, 8.249, -14.107], [-2.106, 7.925, -13.817], [-5.209, -0.205, -13.969], [-1.933, 2.407, -13.764], [-7.926, 4.838, -13.635], [-6.624, 2.846, -13.593], [-5.222, 4.809, -13.276], [-8.465, 7.63, -13.161], [-9.094, 1.942, -12.927], [-7.903, -0.289, -12.795], [-4.139, 2.395, -12.677], [-2.972, 0.184, -12.422], [-9.532, 5.83, -11.982], [-1.938, 6.346, -11.88], [-10.022, -1.053, -11.815], [-3.183, 8.585, -11.746], [-6.072, 7.741, -11.675], [-3.67, 4.508, -11.557], [-5.774, 1.083, -11.54], [-7.668, 4.002, -11.292], [-9.443, -3.153, -10.766], [-9.515, 2.61, -10.683], [-4.176, 6.685, -10.616], [-7.61, 6.386, -10.617], [-7.914, 0.753, -10.574], [-5.506, 3.279, -10.516], [-4.274, -0.284, -10.46], [-1.499, 3.958, -10.496], [-9.616, 3.265, -8.364], [-11.521, 6.685, -8.36], [-3.849, 6.697, -8.271], [-7.729, 0.036, -8.282], [-7.716, 6.608, -8.262], [-1.875, 3.376, -8.233], [-3.855, -0.027, -8.184], [-5.716, 3.346, -8.174], [-1.882, 7.782, -7.524], [-7.697, -2.207, -7.506], [-1.896, 1.122, -7.508], [-7.723, 4.39, -7.465], [-5.782, 1.109, -7.456], [-5.791, 7.735, -7.448], [-3.804, 4.479, -7.449], [-9.604, 1.13, -7.389], [-7.693, -2.221, -5.104], [-9.616, 1.11, -5.104], [-5.77, 7.773, -5.104], [-5.77, 1.11, -5.104], [-7.693, 4.442, -5.104], [-1.923, 7.773, -5.104], [-1.923, 1.11, -5.104], [-3.846, 4.442, -5.104], [-5.77, -1.11, -4.318], [-7.693, 2.221, -4.318], [-3.846, 8.883, -4.318], [-3.846, 2.221, -4.318], [-5.77, 5.552, -4.318], [-9.616, 5.552, -4.318], [-9.616, -1.11, -4.318], [-1.923, 5.552, -4.318], [-5.77, -1.11, -1.963], [-7.693, 2.221, -1.963], [-3.846, 8.883, -1.963], [-3.846, 2.221, -1.963], [-5.77, 5.552, -1.963], [-9.616, 5.552, -1.963], [-9.616, -1.11, -1.963], [-1.923, 5.552, -1.963], [-3.846, 0.0, -1.178], [-5.77, 3.331, -1.178], [-1.923, 9.993, -1.178], [-1.923, 3.331, -1.178], [-3.846, 6.662, -1.178], [-7.693, 6.662, -1.178], [-7.693, 0.0, -1.178], [-9.616, 3.331, -1.178], [-3.846, 0.0, 1.178], [-5.77, 3.331, 1.178], [-1.923, 9.993, 1.178], [-1.923, 3.331, 1.178], [-3.846, 6.662, 1.178], [-7.693, 6.662, 1.178], [-7.693, 0.0, 1.178], [-9.616, 3.331, 1.178], [-1.923, 1.11, 1.963], [-3.846, 4.442, 1.963], [-7.693, -2.221, 1.963], [-9.616, 1.11, 1.963], [-1.923, 7.773, 1.963], [-5.77, 7.773, 1.963], [-5.77, 1.11, 1.963], [-7.693, 4.442, 1.963], [-1.923, 1.11, 4.318], [-3.846, 4.442, 4.318], [-7.693, -2.221, 4.318], [-9.616, 1.11, 4.318], [-1.923, 7.773, 4.318], [-5.77, 7.773, 4.318], [-5.77, 1.11, 4.318], [-7.693, 4.442, 4.318], [-9.616, -1.11, 5.104], [-1.923, 5.552, 5.104], [-5.77, -1.11, 5.104], [-7.693, 2.221, 5.104], [-9.616, 5.552, 5.104], [-3.846, 8.883, 5.104], [-3.846, 2.221, 5.104], [-5.77, 5.552, 5.104], [-9.6, -1.125, 7.418], [-5.771, -1.186, 7.428], [-1.924, 5.552, 7.439], [-3.879, 2.161, 7.454], [-7.74, 2.15, 7.462], [-5.734, 5.516, 7.497], [-3.814, 8.862, 7.515], [-9.698, 5.61, 7.538], [-1.922, 3.308, 8.085], [-3.872, -0.074, 8.195], [-5.811, 3.283, 8.28], [-7.654, -0.066, 8.254], [-7.668, 6.598, 8.277], [-3.806, 6.634, 8.325], [-9.693, 3.397, 8.322], [-0.101, 0.112, 8.454], [-7.72, 2.946, 9.952], [-1.506, 3.06, 10.328], [-4.515, 0.186, 10.418], [-5.428, 2.443, 10.632], [-7.155, 0.264, 10.574], [-7.212, 6.562, 10.615], [-10.408, 3.351, 10.623], [-3.217, 6.324, 10.641], [-0.682, 0.782, 10.782], [-9.386, 1.143, 11.066], [-3.618, 3.939, 11.232], [-8.198, -1.668, 11.311], [-10.917, 5.502, 11.414], [-5.452, 5.354, 11.751], [-2.962, 1.401, 11.694], [-7.984, 4.482, 11.756], [-5.285, -1.419, 11.918], [-8.981, 6.497, 12.387], [-4.634, 7.486, 12.439], [-1.471, -0.466, 12.713], [-7.159, 2.318, 12.707], [-2.252, 6.13, 13.001], [-7.233, -0.243, 13.082], [-2.357, 3.819, 13.273], [-9.552, 3.333, 13.4], [-9.521, 0.846, 13.48], [-4.388, 2.454, 13.522], [-3.861, -0.155, 13.786], [-6.275, 4.566, 13.874], [-9.089, -1.95, 13.799], [-10.9, 5.246, 13.954], [-6.177, 7.045, 14.219], [-6.309, -1.851, 14.714], [-6.138, 0.96, 14.907], [-1.47, -0.021, 15.091], [-1.478, 2.699, 15.143], [-3.438, 7.298, 15.184], [-8.257, 2.772, 15.341], [-3.431, 4.646, 15.256], [-8.395, 5.478, 15.252], [-8.462, -0.31, 15.929], [-3.736, 1.286, 16.151], [-10.444, 6.95, 16.234], [-5.673, 8.588, 16.232], [-10.484, 4.128, 16.427], [-5.667, 5.865, 16.284], [-10.399, 1.469, 16.648], [-5.577, 3.194, 16.358], [-6.004, -0.184, 17.34], [-1.148, 1.486, 17.513], [-7.88, 7.105, 17.393], [-3.046, 8.78, 17.543], [-7.822, 4.292, 17.597], [-3.045, 6.082, 17.599], [-7.916, 1.597, 17.894], [-3.0, 3.415, 17.72], [-8.146, -1.536, 18.473], [-3.346, 0.079, 18.591], [-10.046, 5.746, 18.766], [-5.265, 7.372, 18.719], [-10.129, 0.301, 19.042], [-5.354, 1.96, 18.754], [-10.048, 3.076, 18.98], [-5.246, 4.754, 18.764], [-7.532, 5.841, 19.81], [-2.738, 7.521, 20.068], [-5.464, -1.414, 19.793], [-0.655, 0.246, 19.894], [-7.404, 3.102, 20.157], [-2.618, 4.916, 20.105], [-7.499, 0.332, 20.384], [-2.624, 2.173, 20.204]]}, "structure_relaxed_in_r2scan": {"lattice_angstrom": [[-1.923, 9.993, 0.0], [-9.616, -3.331, 0.0], [-0.408, -1.451, 36.495]], "species": ["Ta", "Ta", "Pt", "Pt", "Pt", "Pt", "Pt", "Ta", "Pt", "Pt", "Si", "Pt", "Ta", "Pt", "Si", "Pt", "Si", "Si", "Si", "Pt", "Si", "Pt", "Pt", "Si", "Si", "Si", "Pt", "Pt", "Pt", "Si", "Si", "Pt", "Si", "Si", "Si", "Si", "Si", "Si", "Si", "Si", "Si", "Si", "Si", "Si", "Si", "Si", "Si", "Si", "Si", "Si", "Si", "Si", "Si", "Si", "Si", "Si", "Si", "Si", "Si", "Si", "Si", "Si", "Si", "Si", "Si", "Si", "Si", "Si", "Si", "Si", "Si", "Si", "Si", "Si", "Si", "Si", "Si", "Si", "Si", "Si", "Si", "Si", "Si", "Si", "Si", "Si", "Si", "Si", "Si", "Si", "Si", "Si", "Si", "Si", "Si", "Si", "Si", "Si", "Si", "Si", "Si", "Si", "Si", "Si", "Si", "Si", "Si", "Si", "Si", "Si", "Si", "Si", "Si", "Si", "Si", "Si", "Si", "Si", "Si", "Si", "Si", "Si", "Si", "Si", "Si", "Si", "Si", "Si", "Si", "Si", "Si", "Si", "Si", "Si", "Pt", "Si", "Si", "Si", "Pt", "Si", "Pt", "Si", "Pt", "Si", "Pt", "Si", "Si", "Si", "Si", "Si", "Pt", "Pt", "Pt", "Si", "Ta", "Pt", "Si", "Si", "Si", "Pt", "Pt", "Ta", "Pt", "Ta", "Pt", "Si", "Pt", "Pt", "Pt", "Pt", "Ta", "Pt", "Pt", "Ta", "Pt", "Pt", "Pt", "Pt", "Pt", "Pt", "Ta", "Ta", "Ta", "Ta", "Pt", "Pt", "Pt", "Pt", "Pt", "Pt", "Pt", "Pt", "Ta", "Ta", "Pt", "Pt", "Pt", "Pt", "Pt", "Pt", "Pt", "Pt", "Ta", "Ta", "Pt", "Pt"], "cartesian_positions_angstrom": [[-9.367, 0.482, -15.023], [-4.412, 2.272, -15.306], [-4.391, 5.001, -15.428], [-2.578, 0.177, -15.378], [-7.32, -1.204, -15.341], [-9.264, 6.11, -15.061], [-9.251, 3.244, -15.045], [-9.619, -2.714, -14.136], [-6.382, 6.686, -14.213], [-1.932, 5.139, -13.974], [-4.57, 8.259, -14.039], [-2.196, 7.934, -13.86], [-5.211, -0.11, -13.984], [-1.916, 2.402, -13.827], [-7.938, 4.741, -13.621], [-6.597, 2.743, -13.534], [-5.268, 4.775, -13.328], [-8.461, 7.712, -13.173], [-9.199, 1.983, -12.949], [-7.905, -0.251, -12.78], [-4.107, 2.369, -12.689], [-2.938, 0.197, -12.369], [-9.533, 5.906, -12.033], [-1.971, 6.32, -11.896], [-10.046, -1.066, -11.82], [-3.139, 8.584, -11.726], [-6.117, 7.738, -11.663], [-3.692, 4.508, -11.606], [-5.732, 1.042, -11.492], [-7.73, 4.033, -11.236], [-9.436, -3.149, -10.739], [-9.552, 2.593, -10.692], [-4.188, 6.688, -10.622], [-7.666, 6.399, -10.591], [-7.909, 0.786, -10.549], [-5.516, 3.292, -10.528], [-4.208, -0.296, -10.41], [-1.545, 3.945, -10.488], [-9.621, 3.251, -8.359], [-11.514, 6.679, -8.34], [-3.852, 6.691, -8.271], [-7.737, 0.026, -8.278], [-7.724, 6.606, -8.242], [-1.876, 3.367, -8.228], [-3.84, -0.025, -8.142], [-5.723, 3.35, -8.18], [-1.879, 7.773, -7.523], [-7.699, -2.206, -7.494], [-1.885, 1.125, -7.497], [-7.735, 4.382, -7.468], [-5.79, 1.11, -7.458], [-5.791, 7.727, -7.444], [-3.804, 4.473, -7.45], [-9.607, 1.125, -7.387], [-7.693, -2.221, -5.104], [-9.616, 1.11, -5.104], [-5.77, 7.773, -5.104], [-5.77, 1.11, -5.104], [-7.693, 4.442, -5.104], [-1.923, 7.773, -5.104], [-1.923, 1.11, -5.104], [-3.846, 4.442, -5.104], [-5.77, -1.11, -4.318], [-7.693, 2.221, -4.318], [-3.846, 8.883, -4.318], [-3.846, 2.221, -4.318], [-5.77, 5.552, -4.318], [-9.616, 5.552, -4.318], [-9.616, -1.11, -4.318], [-1.923, 5.552, -4.318], [-5.77, -1.11, -1.963], [-7.693, 2.221, -1.963], [-3.846, 8.883, -1.963], [-3.846, 2.221, -1.963], [-5.77, 5.552, -1.963], [-9.616, 5.552, -1.963], [-9.616, -1.11, -1.963], [-1.923, 5.552, -1.963], [-3.846, 0.0, -1.178], [-5.77, 3.331, -1.178], [-1.923, 9.993, -1.178], [-1.923, 3.331, -1.178], [-3.846, 6.662, -1.178], [-7.693, 6.662, -1.178], [-7.693, 0.0, -1.178], [-9.616, 3.331, -1.178], [-3.846, 0.0, 1.178], [-5.77, 3.331, 1.178], [-1.923, 9.993, 1.178], [-1.923, 3.331, 1.178], [-3.846, 6.662, 1.178], [-7.693, 6.662, 1.178], [-7.693, 0.0, 1.178], [-9.616, 3.331, 1.178], [-1.923, 1.11, 1.963], [-3.846, 4.442, 1.963], [-7.693, -2.221, 1.963], [-9.616, 1.11, 1.963], [-1.923, 7.773, 1.963], [-5.77, 7.773, 1.963], [-5.77, 1.11, 1.963], [-7.693, 4.442, 1.963], [-1.923, 1.11, 4.318], [-3.846, 4.442, 4.318], [-7.693, -2.221, 4.318], [-9.616, 1.11, 4.318], [-1.923, 7.773, 4.318], [-5.77, 7.773, 4.318], [-5.77, 1.11, 4.318], [-7.693, 4.442, 4.318], [-9.616, -1.11, 5.104], [-1.923, 5.552, 5.104], [-5.77, -1.11, 5.104], [-7.693, 2.221, 5.104], [-9.616, 5.552, 5.104], [-3.846, 8.883, 5.104], [-3.846, 2.221, 5.104], [-5.77, 5.552, 5.104], [-9.562, -1.116, 7.42], [-5.764, -1.185, 7.417], [-1.913, 5.558, 7.449], [-3.835, 2.148, 7.416], [-7.721, 2.184, 7.464], [-5.732, 5.507, 7.496], [-3.803, 8.852, 7.519], [-9.714, 5.631, 7.548], [-1.901, 3.309, 8.061], [-3.857, -0.085, 8.176], [-5.76, 3.255, 8.213], [-7.624, -0.042, 8.253], [-7.668, 6.595, 8.264], [-3.814, 6.624, 8.336], [-9.664, 3.411, 8.304], [-0.116, 0.132, 8.455], [-7.919, 2.948, 10.069], [-1.555, 3.067, 10.321], [-4.572, 0.161, 10.378], [-5.524, 2.436, 10.46], [-7.149, 0.275, 10.6], [-7.297, 6.553, 10.605], [-10.593, 3.368, 10.552], [-3.338, 6.316, 10.682], [-0.769, 0.778, 10.79], [-9.401, 1.193, 11.042], [-3.71, 3.879, 11.226], [-8.315, -1.607, 11.298], [-11.04, 5.465, 11.478], [-5.512, 5.372, 11.69], [-3.079, 1.404, 11.708], [-7.975, 4.54, 11.838], [-5.298, -1.431, 11.92], [-9.103, 6.538, 12.315], [-4.677, 7.471, 12.485], [-1.579, -0.424, 12.718], [-7.09, 2.367, 12.724], [-2.255, 6.191, 13.028], [-7.238, -0.2, 13.086], [-2.384, 3.883, 13.247], [-9.523, 3.326, 13.443], [-9.517, 0.91, 13.389], [-4.296, 2.434, 13.643], [-3.92, -0.202, 13.847], [-6.235, 4.584, 13.866], [-9.048, -1.96, 13.853], [-10.853, 5.271, 14.001], [-6.159, 7.073, 14.303], [-6.303, -1.83, 14.752], [-6.169, 0.958, 14.945], [-1.465, -0.035, 15.081], [-1.436, 2.718, 15.072], [-3.406, 7.293, 15.237], [-8.258, 2.789, 15.37], [-3.42, 4.654, 15.282], [-8.35, 5.499, 15.27], [-8.485, -0.346, 15.998], [-3.7, 1.279, 16.169], [-10.427, 6.934, 16.285], [-5.632, 8.593, 16.31], [-10.45, 4.124, 16.455], [-5.664, 5.856, 16.308], [-10.388, 1.455, 16.675], [-5.539, 3.175, 16.387], [-5.971, -0.141, 17.363], [-1.151, 1.525, 17.476], [-7.883, 7.129, 17.403], [-3.0, 8.824, 17.57], [-7.769, 4.296, 17.604], [-3.029, 6.103, 17.61], [-7.928, 1.597, 17.895], [-3.008, 3.416, 17.753], [-8.13, -1.539, 18.52], [-3.338, 0.087, 18.618], [-10.034, 5.74, 18.808], [-5.22, 7.376, 18.772], [-10.151, 0.282, 19.033], [-5.398, 1.958, 18.811], [-10.037, 3.062, 18.976], [-5.237, 4.766, 18.773], [-7.522, 5.87, 19.83], [-2.654, 7.558, 20.088], [-5.438, -1.394, 19.811], [-0.582, 0.3, 19.892], [-7.414, 3.172, 20.138], [-2.64, 4.916, 20.118], [-7.461, 0.385, 20.378], [-2.599, 2.162, 20.223]]}}, {"contact_face": "(011)", "contact_strains_percent": [4.2, -6.3], "area_angstrom2": 102.5, "formula": "Pt61Si137Ta17", "electron_barrier_eV": 0.69, "hole_barrier_eV": 0.43, "interface_energy_J_per_m2": 0.05, "k_mesh": [4, 4, 1], "largest_force_eV_per_angstrom": 0.064, "relaxation_settled": true, "thickest_mixed_layer_angstrom": 4.0, "contact_atoms": 78, "contact_atoms_over_3.6_angstrom_from_the_semiconductors": 26, "structure_from_the_learned_potential": {"lattice_angstrom": [[-1.923, 9.993, 0.0], [-9.616, -3.331, 0.0], [-2.087, 1.286, 38.25]], "species": ["Si", "Ta", "Pt", "Ta", "Pt", "Pt", "Pt", "Pt", "Pt", "Ta", "Pt", "Ta", "Pt", "Pt", "Pt", "Si", "Si", "Pt", "Si", "Pt", "Si", "Pt", "Pt", "Pt", "Si", "Si", "Si", "Si", "Pt", "Pt", "Si", "Si", "Si", "Si", "Si", "Si", "Si", "Si", "Si", "Si", "Si", "Si", "Si", "Si", "Si", "Si", "Si", "Si", "Si", "Si", "Si", "Si", "Si", "Si", "Si", "Si", "Si", "Si", "Si", "Si", "Si", "Si", "Si", "Si", "Si", "Si", "Si", "Si", "Si", "Si", "Si", "Si", "Si", "Si", "Si", "Si", "Si", "Si", "Si", "Si", "Si", "Si", "Si", "Si", "Si", "Si", "Si", "Si", "Si", "Si", "Si", "Si", "Si", "Si", "Si", "Si", "Si", "Si", "Si", "Si", "Si", "Si", "Si", "Si", "Si", "Si", "Si", "Si", "Si", "Si", "Si", "Si", "Si", "Si", "Si", "Si", "Si", "Si", "Si", "Si", "Si", "Si", "Si", "Si", "Si", "Si", "Si", "Si", "Si", "Si", "Si", "Si", "Si", "Si", "Si", "Si", "Si", "Si", "Si", "Si", "Si", "Si", "Si", "Si", "Si", "Si", "Si", "Si", "Pt", "Si", "Pt", "Si", "Pt", "Pt", "Si", "Pt", "Si", "Pt", "Si", "Si", "Pt", "Si", "Pt", "Si", "Ta", "Pt", "Si", "Pt", "Pt", "Pt", "Pt", "Pt", "Ta", "Ta", "Si", "Pt", "Pt", "Pt", "Pt", "Pt", "Ta", "Pt", "Ta", "Pt", "Pt", "Ta", "Ta", "Pt", "Pt", "Pt", "Pt", "Pt", "Pt", "Pt", "Pt", "Ta", "Ta", "Pt", "Pt", "Pt", "Pt", "Pt", "Pt", "Pt", "Pt", "Ta", "Ta", "Ta", "Ta", "Pt", "Pt", "Pt", "Pt", "Pt", "Pt"], "cartesian_positions_angstrom": [[-0.115, 0.279, -16.956], [-6.875, 6.051, -16.836], [-6.973, 3.362, -16.859], [-2.114, 7.425, -16.736], [-2.163, 4.713, -16.706], [-4.926, 1.537, -16.641], [-4.864, -1.245, -16.574], [-9.683, -0.558, -16.561], [-9.772, 5.754, -15.766], [-7.362, -1.635, -15.636], [-9.643, 2.971, -15.613], [-2.688, 0.4, -15.426], [-4.779, 4.633, -15.461], [-4.528, 7.734, -15.296], [-7.798, 0.971, -15.096], [-6.208, 2.843, -14.645], [-5.475, 0.18, -14.536], [-0.234, 0.678, -14.546], [-2.353, 3.759, -14.477], [-7.398, 5.044, -14.392], [-9.74, -0.287, -14.069], [-4.051, 2.115, -13.968], [-2.798, 6.008, -14.003], [-7.2, 7.897, -13.833], [-3.038, 8.628, -13.573], [-5.393, 6.163, -13.615], [-8.357, 2.783, -13.523], [-9.246, 6.379, -13.495], [-10.37, 4.262, -13.129], [-7.793, -1.248, -12.963], [-2.031, 5.678, -11.692], [-3.827, 2.205, -11.62], [-5.628, -1.28, -11.524], [-3.799, 8.882, -11.349], [-9.605, -1.081, -11.36], [-7.725, 2.293, -11.314], [-5.673, 5.594, -11.329], [-9.664, 5.604, -11.183], [-1.954, 3.427, -10.804], [-3.821, 0.028, -10.698], [-5.697, 3.332, -10.676], [-7.602, 0.02, -10.69], [-9.707, 3.317, -10.6], [-3.793, 6.701, -10.499], [-7.629, 6.61, -10.507], [-0.049, 0.066, -10.478], [-1.916, 3.356, -8.372], [-3.844, -0.001, -8.31], [-5.746, 3.329, -8.295], [-7.654, -0.021, -8.291], [-9.653, 3.32, -8.229], [-3.828, 6.661, -8.18], [-7.675, 6.636, -8.179], [-0.019, 0.03, -8.16], [-9.608, 1.086, -7.495], [-5.75, 1.111, -7.482], [-1.952, 1.15, -7.476], [-3.828, 4.427, -7.468], [-7.689, 4.401, -7.466], [-5.759, 7.786, -7.453], [-7.678, -2.221, -7.448], [-1.922, 7.787, -7.426], [-7.693, -2.221, -5.104], [-9.616, 1.11, -5.104], [-5.77, 7.773, -5.104], [-5.77, 1.11, -5.104], [-7.693, 4.442, -5.104], [-1.923, 7.773, -5.104], [-1.923, 1.11, -5.104], [-3.846, 4.442, -5.104], [-5.77, -1.11, -4.318], [-7.693, 2.221, -4.318], [-3.846, 8.883, -4.318], [-3.846, 2.221, -4.318], [-5.77, 5.552, -4.318], [-9.616, 5.552, -4.318], [-9.616, -1.11, -4.318], [-1.923, 5.552, -4.318], [-5.77, -1.11, -1.963], [-7.693, 2.221, -1.963], [-3.846, 8.883, -1.963], [-3.846, 2.221, -1.963], [-5.77, 5.552, -1.963], [-9.616, 5.552, -1.963], [-9.616, -1.11, -1.963], [-1.923, 5.552, -1.963], [-3.846, 0.0, -1.178], [-5.77, 3.331, -1.178], [-1.923, 9.993, -1.178], [-1.923, 3.331, -1.178], [-3.846, 6.662, -1.178], [-7.693, 6.662, -1.178], [-7.693, 0.0, -1.178], [-9.616, 3.331, -1.178], [-3.846, 0.0, 1.178], [-5.77, 3.331, 1.178], [-1.923, 9.993, 1.178], [-1.923, 3.331, 1.178], [-3.846, 6.662, 1.178], [-7.693, 6.662, 1.178], [-7.693, 0.0, 1.178], [-9.616, 3.331, 1.178], [-1.923, 1.11, 1.963], [-3.846, 4.442, 1.963], [-7.693, -2.221, 1.963], [-9.616, 1.11, 1.963], [-1.923, 7.773, 1.963], [-5.77, 7.773, 1.963], [-5.77, 1.11, 1.963], [-7.693, 4.442, 1.963], [-1.923, 1.11, 4.318], [-3.846, 4.442, 4.318], [-7.693, -2.221, 4.318], [-9.616, 1.11, 4.318], [-1.923, 7.773, 4.318], [-5.77, 7.773, 4.318], [-5.77, 1.11, 4.318], [-7.693, 4.442, 4.318], [-9.616, -1.11, 5.104], [-1.923, 5.552, 5.104], [-5.77, -1.11, 5.104], [-7.693, 2.221, 5.104], [-9.616, 5.552, 5.104], [-3.846, 8.883, 5.104], [-3.846, 2.221, 5.104], [-5.77, 5.552, 5.104], [-9.614, -1.096, 7.398], [-5.766, -1.109, 7.42], [-9.667, 5.535, 7.425], [-1.93, 5.542, 7.469], [-3.852, 8.919, 7.508], [-5.759, 5.485, 7.514], [-7.631, 2.228, 7.511], [-3.886, 2.224, 7.53], [-7.729, 6.634, 8.082], [-9.609, 3.314, 8.199], [-7.704, -0.034, 8.204], [-1.902, 3.318, 8.222], [-3.846, 6.678, 8.239], [-9.601, -3.256, 8.267], [-3.878, -0.008, 8.323], [-5.77, 3.331, 8.581], [-8.26, 7.067, 10.274], [-7.521, -0.86, 10.39], [-9.302, 3.419, 10.516], [-3.888, 6.998, 10.564], [-1.753, 3.239, 10.566], [-9.271, -2.66, 10.572], [-4.159, 2.92, 10.668], [-4.084, 0.369, 10.694], [-6.875, 3.309, 10.836], [-6.11, 7.658, 11.109], [-1.847, 1.038, 11.502], [-9.808, 5.588, 11.564], [-3.31, 4.977, 11.701], [-10.454, 1.713, 11.797], [-2.777, 8.749, 11.768], [-6.212, 0.369, 11.895], [-7.293, 5.437, 11.988], [-8.135, 1.801, 12.158], [-9.087, -0.854, 12.377], [-5.378, 3.859, 12.754], [-3.519, -0.816, 12.854], [-10.56, 3.768, 13.082], [-5.043, 6.454, 13.118], [-4.274, 1.81, 13.214], [-7.858, -2.66, 13.386], [-7.614, 3.697, 13.861], [-2.587, 5.284, 14.067], [-2.997, 8.067, 14.05], [-7.672, 6.475, 14.174], [-7.583, 1.014, 14.269], [-1.132, 0.792, 14.229], [-5.719, -0.862, 14.384], [-2.663, 2.923, 14.421], [-5.533, 5.106, 15.341], [-10.194, 3.435, 15.365], [-8.422, -1.269, 15.355], [-5.494, 7.867, 15.411], [-10.433, 6.078, 15.308], [-5.571, 2.485, 15.389], [-3.606, 0.565, 15.572], [-10.069, 0.77, 15.355], [-8.07, 2.241, 16.573], [-3.357, 3.849, 16.466], [-8.1, 4.882, 16.536], [-3.298, 6.529, 16.565], [-8.162, 7.56, 16.668], [-3.335, 9.207, 16.615], [-6.16, 0.298, 16.77], [-1.308, 1.969, 16.689], [-10.756, 4.654, 17.774], [-5.905, 6.417, 17.808], [-1.167, 5.284, 17.698], [-5.968, 3.669, 17.795], [-8.816, -2.685, 17.76], [-4.02, -0.918, 17.95], [-8.824, 0.015, 17.976], [-4.056, 1.736, 18.082], [-8.519, 3.439, 18.989], [-3.692, 5.111, 18.955], [-8.573, 6.118, 19.027], [-3.767, 7.763, 19.089], [-6.54, -1.135, 19.167], [-1.813, 0.494, 19.117], [-6.652, 1.524, 19.271], [-1.864, 3.204, 19.091], [-1.598, 6.446, 20.26], [-6.37, 4.892, 20.108], [-11.175, 5.821, 20.185], [-6.397, 7.517, 20.394], [-9.191, -1.437, 20.229], [-4.268, 0.301, 20.52], [-9.3, 1.254, 20.441], [-4.509, 2.999, 20.518]]}, "structure_relaxed_in_r2scan": {"lattice_angstrom": [[-1.923, 9.993, 0.0], [-9.616, -3.331, 0.0], [-2.069, 1.137, 38.263]], "species": ["Si", "Ta", "Pt", "Ta", "Pt", "Pt", "Pt", "Pt", "Pt", "Ta", "Pt", "Ta", "Pt", "Pt", "Pt", "Si", "Si", "Pt", "Si", "Pt", "Si", "Pt", "Pt", "Pt", "Si", "Si", "Si", "Si", "Pt", "Pt", "Si", "Si", "Si", "Si", "Si", "Si", "Si", "Si", "Si", "Si", "Si", "Si", "Si", "Si", "Si", "Si", "Si", "Si", "Si", "Si", "Si", "Si", "Si", "Si", "Si", "Si", "Si", "Si", "Si", "Si", "Si", "Si", "Si", "Si", "Si", "Si", "Si", "Si", "Si", "Si", "Si", "Si", "Si", "Si", "Si", "Si", "Si", "Si", "Si", "Si", "Si", "Si", "Si", "Si", "Si", "Si", "Si", "Si", "Si", "Si", "Si", "Si", "Si", "Si", "Si", "Si", "Si", "Si", "Si", "Si", "Si", "Si", "Si", "Si", "Si", "Si", "Si", "Si", "Si", "Si", "Si", "Si", "Si", "Si", "Si", "Si", "Si", "Si", "Si", "Si", "Si", "Si", "Si", "Si", "Si", "Si", "Si", "Si", "Si", "Si", "Si", "Si", "Si", "Si", "Si", "Si", "Si", "Si", "Si", "Si", "Si", "Si", "Si", "Si", "Si", "Si", "Si", "Si", "Pt", "Si", "Pt", "Si", "Pt", "Pt", "Si", "Pt", "Si", "Pt", "Si", "Si", "Pt", "Si", "Pt", "Si", "Ta", "Pt", "Si", "Pt", "Pt", "Pt", "Pt", "Pt", "Ta", "Ta", "Si", "Pt", "Pt", "Pt", "Pt", "Pt", "Ta", "Pt", "Ta", "Pt", "Pt", "Ta", "Ta", "Pt", "Pt", "Pt", "Pt", "Pt", "Pt", "Pt", "Pt", "Ta", "Ta", "Pt", "Pt", "Pt", "Pt", "Pt", "Pt", "Pt", "Pt", "Ta", "Ta", "Ta", "Ta", "Pt", "Pt", "Pt", "Pt", "Pt", "Pt"], "cartesian_positions_angstrom": [[-0.106, 0.34, -16.906], [-6.766, 6.13, -16.818], [-6.895, 3.456, -16.904], [-2.078, 7.432, -16.582], [-2.08, 4.762, -16.741], [-4.837, 1.674, -16.583], [-4.818, -1.135, -16.524], [-9.609, -0.532, -16.564], [-9.681, 5.869, -15.853], [-7.319, -1.557, -15.627], [-9.48, 3.034, -15.768], [-2.663, 0.475, -15.407], [-4.687, 4.6, -15.484], [-4.519, 7.751, -15.286], [-7.783, 1.014, -15.03], [-6.219, 2.88, -14.636], [-5.467, 0.253, -14.506], [-0.196, 0.71, -14.502], [-2.354, 3.856, -14.452], [-7.399, 5.059, -14.413], [-9.751, -0.243, -14.09], [-4.033, 2.178, -13.938], [-2.873, 6.05, -13.824], [-7.162, 7.936, -13.79], [-3.113, 8.709, -13.546], [-5.395, 6.141, -13.624], [-8.426, 2.87, -13.538], [-9.183, 6.537, -13.505], [-10.399, 4.514, -13.484], [-7.802, -1.132, -12.951], [-2.042, 5.625, -11.597], [-3.831, 2.178, -11.592], [-5.666, -1.281, -11.482], [-3.811, 8.864, -11.31], [-9.597, -1.121, -11.314], [-7.774, 2.327, -11.336], [-5.711, 5.602, -11.319], [-9.715, 5.524, -11.283], [-1.964, 3.382, -10.773], [-3.838, 0.007, -10.694], [-5.726, 3.335, -10.7], [-7.615, 0.059, -10.695], [-9.75, 3.295, -10.54], [-3.82, 6.678, -10.473], [-7.703, 6.575, -10.535], [-0.031, 0.021, -10.478], [-1.925, 3.325, -8.352], [-3.856, -0.02, -8.304], [-5.757, 3.32, -8.305], [-7.666, -0.029, -8.291], [-9.651, 3.3, -8.199], [-3.84, 6.65, -8.158], [-7.696, 6.617, -8.199], [-0.016, 0.005, -8.16], [-9.62, 1.065, -7.486], [-5.759, 1.103, -7.488], [-1.956, 1.122, -7.476], [-3.836, 4.412, -7.468], [-7.691, 4.394, -7.462], [-5.779, 7.768, -7.455], [-7.684, -2.231, -7.453], [-1.926, 7.768, -7.418], [-7.693, -2.221, -5.104], [-9.616, 1.11, -5.104], [-5.77, 7.773, -5.104], [-5.77, 1.11, -5.104], [-7.693, 4.442, -5.104], [-1.923, 7.773, -5.104], [-1.923, 1.11, -5.104], [-3.846, 4.442, -5.104], [-5.77, -1.11, -4.318], [-7.693, 2.221, -4.318], [-3.846, 8.883, -4.318], [-3.846, 2.221, -4.318], [-5.77, 5.552, -4.318], [-9.616, 5.552, -4.318], [-9.616, -1.11, -4.318], [-1.923, 5.552, -4.318], [-5.77, -1.11, -1.963], [-7.693, 2.221, -1.963], [-3.846, 8.883, -1.963], [-3.846, 2.221, -1.963], [-5.77, 5.552, -1.963], [-9.616, 5.552, -1.963], [-9.616, -1.11, -1.963], [-1.923, 5.552, -1.963], [-3.846, 0.0, -1.178], [-5.77, 3.331, -1.178], [-1.923, 9.993, -1.178], [-1.923, 3.331, -1.178], [-3.846, 6.662, -1.178], [-7.693, 6.662, -1.178], [-7.693, 0.0, -1.178], [-9.616, 3.331, -1.178], [-3.846, 0.0, 1.178], [-5.77, 3.331, 1.178], [-1.923, 9.993, 1.178], [-1.923, 3.331, 1.178], [-3.846, 6.662, 1.178], [-7.693, 6.662, 1.178], [-7.693, 0.0, 1.178], [-9.616, 3.331, 1.178], [-1.923, 1.11, 1.963], [-3.846, 4.442, 1.963], [-7.693, -2.221, 1.963], [-9.616, 1.11, 1.963], [-1.923, 7.773, 1.963], [-5.77, 7.773, 1.963], [-5.77, 1.11, 1.963], [-7.693, 4.442, 1.963], [-1.923, 1.11, 4.318], [-3.846, 4.442, 4.318], [-7.693, -2.221, 4.318], [-9.616, 1.11, 4.318], [-1.923, 7.773, 4.318], [-5.77, 7.773, 4.318], [-5.77, 1.11, 4.318], [-7.693, 4.442, 4.318], [-9.616, -1.11, 5.104], [-1.923, 5.552, 5.104], [-5.77, -1.11, 5.104], [-7.693, 2.221, 5.104], [-9.616, 5.552, 5.104], [-3.846, 8.883, 5.104], [-3.846, 2.221, 5.104], [-5.77, 5.552, 5.104], [-9.602, -1.085, 7.385], [-5.763, -1.118, 7.425], [-9.664, 5.545, 7.428], [-1.919, 5.555, 7.466], [-3.846, 8.925, 7.509], [-5.753, 5.484, 7.508], [-7.614, 2.255, 7.53], [-3.87, 2.22, 7.51], [-7.721, 6.621, 8.098], [-9.611, 3.332, 8.228], [-7.698, -0.017, 8.178], [-1.888, 3.322, 8.195], [-3.845, 6.679, 8.22], [-9.6, -3.242, 8.258], [-3.876, -0.014, 8.328], [-5.714, 3.342, 8.566], [-8.308, 7.057, 10.28], [-7.576, -0.891, 10.338], [-9.369, 3.413, 10.574], [-3.927, 7.033, 10.539], [-1.809, 3.294, 10.535], [-9.338, -2.647, 10.584], [-4.204, 2.955, 10.652], [-4.166, 0.5, 10.667], [-6.946, 3.343, 10.797], [-6.179, 7.547, 11.126], [-1.924, 1.1, 11.498], [-9.864, 5.58, 11.591], [-3.31, 5.036, 11.681], [-10.472, 1.69, 11.862], [-2.844, 8.803, 11.745], [-6.213, 0.212, 11.873], [-7.439, 5.371, 12.103], [-8.107, 1.707, 12.058], [-9.125, -0.842, 12.407], [-5.431, 3.854, 12.667], [-3.596, -0.853, 12.743], [-10.667, 3.764, 13.059], [-5.154, 6.397, 13.165], [-4.352, 1.785, 13.184], [-7.825, -2.559, 13.447], [-7.632, 3.717, 13.99], [-2.716, 5.342, 14.091], [-3.067, 8.154, 14.021], [-7.708, 6.476, 14.268], [-7.47, 0.986, 14.168], [-1.031, 0.904, 14.259], [-5.616, -0.838, 14.449], [-2.73, 2.917, 14.369], [-5.594, 5.132, 15.429], [-10.24, 3.448, 15.32], [-8.316, -1.212, 15.475], [-5.425, 7.917, 15.461], [-10.45, 6.126, 15.314], [-5.565, 2.504, 15.328], [-3.523, 0.622, 15.563], [-10.033, 0.752, 14.834], [-8.14, 2.171, 16.449], [-3.442, 3.843, 16.407], [-8.106, 4.831, 16.584], [-3.28, 6.541, 16.581], [-8.1, 7.598, 16.73], [-3.303, 9.279, 16.669], [-6.071, 0.396, 16.817], [-1.184, 2.21, 16.663], [-10.751, 4.592, 17.743], [-5.904, 6.384, 17.858], [-1.185, 5.115, 17.523], [-6.014, 3.554, 17.816], [-8.8, -2.663, 17.762], [-3.973, -0.913, 17.937], [-8.676, 0.049, 18.088], [-3.936, 1.759, 18.124], [-8.539, 3.346, 18.923], [-3.641, 5.046, 18.892], [-8.61, 6.078, 19.043], [-3.775, 7.751, 19.132], [-6.407, -1.144, 19.228], [-1.718, 0.538, 19.138], [-6.569, 1.509, 19.379], [-1.735, 3.2, 19.157], [-1.516, 6.332, 20.102], [-6.326, 4.827, 20.091], [-11.171, 5.696, 20.157], [-6.303, 7.45, 20.439], [-9.026, -1.541, 20.245], [-4.16, 0.228, 20.572], [-9.214, 1.214, 20.524], [-4.439, 2.974, 20.559]]}}], "notes_on_the_results": {"notes": ["in all of its cells the two crystals have mixed, so the interface isn't abrupt: the barrier there is that of the mixed layer found, and not of the contact's own crystal and face, and the interface energy includes the heat of that reaction, as far as this thin cell and short search let it go", "the search could add or remove atoms at the chemical potentials given, as if from a reservoir, and the interface energy includes what that gained; had the two crystals been their only source, with pure elements left over, the same cells would give 0.49 J/m², or less if those elements reacted in turn"]}, "run_times": ["structure search with the learned potential PET-MAD, 7 runs (206 to 278 atoms): 1,257 to 2,257 s each on 16 vCPUs (AMD EPYC, Intel Xeon).", "r²SCAN relaxation in our DFT code, 2 runs (248 to 278 atoms): 966 to 1,387 s each on 60 vCPUs (AMD EPYC, Intel Xeon).", "r²SCAN single point in our DFT code (278 atoms): 1,237 s on 60 vCPUs (AMD EPYC).", "r²SCAN single point in our DFT code, 3 runs (206 to 248 atoms): 356 to 502 s each on 60 vCPUs (AMD EPYC, Intel Xeon).", "r²SCAN relaxation in our DFT code, 2 runs (206 to 215 atoms): 461 to 581 s each on 16 vCPUs (AMD EPYC, Intel Xeon)."]}